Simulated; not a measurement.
{"formula": "Mg14CuAl", "space_group": "P-6m2", "property": "orbital make-up of the electronic states", "method": {"name": "r²SCAN, with Löwdin's projections of the states", "program": "our DFT code", "known_error": "In our tests on 61 crystals, our DFT code and VASP agreed within 0.05 eV on a centre and 1 point on a share nine times in ten, but another choice of orbitals often changes a share by 10 to 60% of itself, and typically moves a centre by 0.1 eV, or by 0.3 for an early metal's d and 0.7 for a metal's p."}, "notes": ["Our DFT code projects the states on free atoms' orbitals, made orthogonal by Löwdin's method, and our own script averages over energy, so counts and shares are approximate.", "A shell's centre is the mean energy of the middle 80% of its filled states, over all its element's atoms, and its marks are the means around their 10% and 90% points. Its count includes its share of the bonds, so a formally empty shell has one too.", "Energies are from the Fermi level, and states are counted down to −12 eV, or −17 for Al 3p. A shell may have gaps between its marks, so its centre is a mean and needn't be a level. Weight in a distant band can pull a mark far out, and the centre too.", "Densities of states are of both spins, and are converged to about 5%, except beside narrow peaks and in dips. Those at the Fermi level are averaged over about 0.1 eV, so beside a steep edge they take in its tail."], "caution": "Some of these results are doubtful; see the notes after them.", "values": {"filled_shells": {"Cu 3d": {"electrons_per_atom": 9.9, "centre_eV": -2.85, "lower_mark_eV": -3.2, "upper_mark_eV": -2.4}, "Al 3p": {"electrons_per_atom": 3.6, "centre_eV": -2.68, "lower_mark_eV": -5.2, "upper_mark_eV": -0.7}}, "states_at_the_fermi_level_per_eV_per_atom": 0.31, "mean_states_per_eV_per_atom_in_ranges_from_the_fermi_level": {"−1.5 to 0 eV": 0.36, "−0.3 to 0 eV": 0.33, "0 to 0.3 eV": 0.36, "0 to 1.5 eV": 0.41}, "shares_at_the_fermi_level_percent": {"Al 3p": 8, "Cu 3d": 1, "the rest": 91}, "states_at_the_fermi_level_per_eV_per_atom_of_its_element": {"Cu 3d": 0.055, "Al 3p": 0.41}}, "structure": {"cell": {"a": 6.229, "c": 10}, "sites": [["Mg", "2g", 0, 0, 0.2517], ["Mg", "3j", 0.8348, 0.1652, 0], ["Mg", "3k", 0.8328, 0.1672, 0.5], ["Mg", "6n", 0.4957, 0.5043, 0.2447], ["Cu", "1c", "1/3", "2/3", 0], ["Al", "1d", "1/3", "2/3", 0.5]], "relaxed_in": "r²SCAN", "starting_structure": "a calculated one from the Alexandria database"}, "ground_state": {"method": "r²SCAN", "program": "our DFT code", "energy_above_hull_meV_per_atom": 68, "magnetic_order": "none"}, "notes_on_the_results": {"notes": ["Within 1.5 eV of the Fermi level the density of states, per eV and atom and averaged over about 0.1 eV, is highest (0.47) at +1.10 eV. Within 1.5 eV of the Fermi level it is lowest (0.29) at −0.40 eV.", "The rest of the states lies in shells that aren't named, such as most elements' outer s, or in no orbital, as between the atoms. At the Fermi level it is so large that the named shells are a poor description. Most metals' empty p shells aren't projected on, so their neighbours' counts and shares take in part of that weight."]}, "run_times": {"this_property": ["Our DFT code, r²SCAN single point with density of states (16 atoms, 196 k-points, 1,008-point k-mesh for the density of states): 32 s on 16 vCPUs (Intel Xeon)."]}}